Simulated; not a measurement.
{"formula": "Cs2HgSe2", "space_group": "Pbam", "property": "relaxed structure and ground state", "method": {"name": "r²SCAN-L", "program": "VASP 6.6.1", "in_general": "The crystal is relaxed with density functional theory in VASP, a plane-wave PAW code, using r²SCAN-L, a meta-GGA functional that takes the density's Laplacian in place of the orbitals' kinetic energy, with spin. DFT starts from a learned potential's guess (PET-MAD or PET-OMat) where that lies near the starting structure, and from the starting structure too where the guess goes far. A few collinear magnetic orders are tried wherever a moment survives, and the relaxation keeps the starting symmetry unless such an order lowers it. All this is at 0 K, for perfectly ordered crystals, without zero-point energy, spin–orbit coupling, a Hubbard U or long-range dispersion forces. VASP gives the energies, forces and stresses, and our own optimiser moves the atoms and the cell, with the stress corrected for the finite cutoff. With moments it converges badly in VASP at these settings. In our tests on 16 small magnets a tenth of its runs failed, and only four crystals had a result after four or more hours on 16 CPUs. Four elements that it doesn't take here converged in it to energies that seem too low by over 0.1 eV per atom, and a compound could do the same.", "caveats": ["In our tests this functional took one or more elements, which it isn't run on, to energies that seem too low by over 0.1 eV per atom. A compound could do the same."]}, "structure": {"cell": {"a": 8.332, "b": 10.435, "c": 4.789}, "sites": [["Cs", "4g", 0.109, 0.3339, 0], ["Hg", "2b", 0, 0, 0.5], ["Se", "4h", 0.2302, 0.5955, 0.5]], "relaxed_in": "r²SCAN-L", "starting_structure": "a measured one from the Crystallography Open Database", "before_relaxation": {"space_group": "Pbam", "cell": {"a": 8.185, "b": 10.33, "c": 4.711}, "sites": [["Cs", "4g", 0.1078, 0.3331, 0], ["Hg", "2b", 0, 0, 0.5], ["Se", "4h", 0.2302, 0.5944, 0.5]]}}, "values": {"volume_Å3_per_atom": 41.64, "density_g_per_cm3": 4.98, "formation_energy_eV_per_atom": -0.995, "band_gap_eV": 2.0, "least_direct_gap_eV": 2.02, "magnetic_order": "none"}, "measured": ["Measured at 100 K: a = 8.185 Å, b = 10.330 Å and c = 4.711 Å (Donsbach and Dehnen, Inorganic Chemistry Frontiers, 2016; COD 4349600). The relaxed volume is 4.5% larger. In the measured cell, the relaxed fractional coordinates put every atom within 0.02 Å of its measured place."], "notes_on_the_results": {"notes": ["Relaxed Cs₂HgSe₂: space group Pbam, 10 atoms in the primitive cell, 41.64 Å³ per atom, 4.98 g/cm³", "Neighbours: Cs has 6 Se (2 at 3.70, 2 at 3.77 and 2 at 3.78 Å) [distorted CsSe₆ trigonal prism]. Hg has 2 Se at 2.46 Å (180° apart). Se has 1 Hg at 2.46 Å and 6 Cs (2 at 3.70, 2 at 3.77 and 2 at 3.78 Å). The shortest Cs–Cs distance is 3.91 Å.", "Formation energy: −0.995 eV per atom, from bcc Cs (space group Im-3m), fcc Hg (space group Fm-3m, not its usual form) and trigonal Se (space group P3_121).", "Magnetism: no moments survive from a start with parallel spins.", "Band gap (r²SCAN-L): 2.00 eV, indirect, from a point near k = (0.39, 0, 0) to Γ. At their nearest, the two edges' k-points lie 0.29 Å⁻¹ apart. The least direct gap is 2.02 eV, at Γ. Here k is in the reciprocal axes of the conventional cell."]}, "run_times": {"this_calculation": ["VASP, r²SCAN-L single point (10 atoms, 12 k-points, spin-polarised, light settings): 6.6 min on 4 vCPUs (AMD EPYC).", "The learned potential PET-OMat, finite-difference Hessian to precondition DFT's relaxation, 2 runs (10 atoms): 8 to 12 s each on 4 vCPUs.", "VASP, r²SCAN-L relaxation, 2 runs (10 atoms): 34 min (60 k-points, 3 steps) and 36 min (12 k-points, 4 steps) on 16 vCPUs (AMD EPYC).", "VASP, r²SCAN-L single point with band energies (10 atoms, 24 k-points, bands at 84 k-points): 8.5 min on 16 vCPUs (AMD EPYC).", "Together these used 21 vCPU-hours."]}}